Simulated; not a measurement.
{"formula": "BaBiO3", "space_group": "C2/m", "property": "phonon spectrum", "method": {"name": "harmonic phonons by finite displacements in r²SCAN", "program": "Our DFT code for the forces and phonopy 4.13 for the dynamical matrices, with our own scripts for the force constants, their interpolation and the sums", "known_error": "In our tests of r²SCAN, 11 of 136 crystals with a measured structure had an imaginary mode, and in 7 crystals whose lowest mode was at 20i to 73i cm⁻¹, VASP's lay within 9 cm⁻¹ of it. Those tests had phonopy's usual interpolation, and not this one, which hasn't been tested against measurement. It's least sure for the softest sound waves, which it can make too stiff or too soft, above all in layers, chains or molecules."}, "notes": ["The force constants are from frozen waves at 6 distinct wavevectors, on a superlattice that is at least 12 Å across.", "The LO–TO splitting is from Born charges and ε∞ found by perturbation theory in our DFT code with r²SCAN.", "The optical frequencies at Γ are without the shift of the longitudinal modes.", "The zone's boundary is listed only where a wave doubles the cell.", "A negative frequency is an imaginary one.", "Wavevectors q are in the reciprocal axes of the conventional cell.", "The vibrations are calculated without spin–orbit coupling, which can shift them with such heavy atoms."], "caution": "Some of these results are doubtful; see the notes after them.", "structure": {"cell": {"a": 10.641, "b": 6.15, "c": 6.207, "beta": 125.33}, "sites": [["Ba", "4i", 0.2489, 0, 0.7425], ["Bi", "2a", 0, 0, 0], ["Bi", "2d", 0, 0.5, 0.5], ["O", "4i", 0.2606, 0, 0.1886], ["O", "8j", 0.0396, 0.2577, 0.3011]], "relaxed_in": "r²SCAN", "starting_structure": "a calculated one from the Open Quantum Materials Database"}, "values": {"has_imaginary_modes": true, "most_imaginary_frequency_cm-1": -16, "most_imaginary_at": "q = (1, 0, 0)", "highest_frequency_cm-1": 571, "optical_frequencies_at_gamma_cm-1": [52, 64, 88, 98, 101, 101, 107, 113, 138, 140, 147, 173, 185, 190, 223, 229, 230, 255, 291, 300, 319, 417, 420, 437, 481, 487, 517], "highest_longitudinal_frequency_at_gamma_cm-1": 526, "frequencies_at_zone_boundary_cm-1": {"q = (1, 0, 0)": [-16, 58, 62, 71, 81, 85, 88, 92, 106, 113, 113, 114, 146, 158, 199, 210, 221, 224, 249, 250, 275, 283, 336, 356, 413, 417, 435, 489, 536, 569], "q = (1/2, 1/2, 0)": [35, 55, 62, 73, 75, 88, 96, 118, 119, 131, 134, 137, 138, 153, 172, 197, 210, 224, 254, 272, 277, 294, 325, 331, 332, 340, 493, 498, 501, 547], "q = (1, 0, 1/2)": [37, 49, 64, 70, 76, 77, 83, 112, 119, 126, 133, 139, 143, 144, 155, 177, 223, 236, 240, 261, 270, 294, 331, 333, 344, 356, 494, 497, 506, 551], "q = (0, 0, 1/2)": [39, 56, 60, 68, 72, 83, 85, 101, 104, 118, 130, 141, 143, 157, 165, 174, 214, 245, 247, 260, 269, 281, 329, 335, 351, 352, 495, 497, 505, 551], "q = (1/2, 1/2, 1/2)": [58, 62, 69, 76, 77, 80, 81, 90, 93, 116, 122, 133, 137, 182, 188, 191, 210, 234, 258, 260, 261, 269, 343, 352, 415, 422, 430, 487, 536, 571]}, "dispersion_cm-1": {"(ζ, 0, 0)": {"ζ = 0": [0, 0, 0, 52, 64, 87, 98, 101, 105, 107, 113, 140, 147, 170, 173, 185, 190, 223, 230, 254, 290, 291, 300, 319, 420, 436, 481, 487, 517, 519], "ζ = 1/2*": [-10, 44, 66, 71, 73, 85, 88, 93, 105, 108, 112, 140, 144, 157, 186, 186, 209, 226, 230, 266, 280, 306, 309, 333, 409, 413, 433, 478, 535, 552], "ζ = 11/12*": [-16, 58, 62, 71, 81, 84, 90, 93, 105, 112, 114, 114, 146, 158, 199, 208, 221, 224, 245, 255, 274, 284, 335, 355, 413, 417, 435, 488, 537, 568], "ζ = 1": [-16, 58, 62, 71, 81, 85, 88, 92, 106, 113, 113, 114, 146, 158, 199, 210, 221, 224, 249, 250, 275, 283, 336, 356, 413, 417, 435, 489, 536, 569]}, "(0, ζ, 0)": {"ζ = 0": [0, 0, 0, 52, 64, 98, 101, 101, 103, 107, 113, 138, 147, 163, 176, 185, 194, 229, 230, 255, 281, 291, 300, 319, 417, 437, 481, 487, 517, 520], "ζ = 1/2*": [47, 54, 58, 71, 84, 86, 96, 99, 112, 118, 137, 147, 150, 152, 178, 206, 212, 220, 240, 265, 277, 300, 324, 331, 354, 402, 426, 506, 523, 553], "ζ = 1": [-16, 58, 62, 71, 81, 85, 88, 92, 106, 113, 113, 114, 146, 158, 199, 210, 221, 224, 249, 250, 275, 283, 336, 356, 413, 417, 435, 489, 536, 569]}, "(0, 0, ζ)": {"ζ = 0": [0, 0, 0, 52, 64, 87, 98, 101, 102, 107, 114, 140, 141, 172, 173, 185, 190, 223, 229, 247, 291, 300, 301, 319, 420, 429, 481, 487, 517, 522], "ζ = 1/4*": [31, 41, 62, 70, 80, 84, 92, 96, 96, 102, 111, 137, 145, 167, 173, 180, 205, 226, 237, 251, 285, 293, 324, 336, 380, 384, 488, 492, 509, 542], "ζ = 1/2": [39, 56, 60, 68, 72, 83, 85, 101, 104, 118, 130, 141, 143, 157, 165, 174, 214, 245, 247, 260, 269, 281, 329, 335, 351, 352, 495, 497, 505, 551]}}, "density_of_states": {"bin_width_cm-1": 40, "percent_of_modes": [2, 15, 17, 12, 8, 8, 9, 4, 7, 3, 4, 2, 4, 5, 1], "percent_imaginary": "<0.1"}, "mean_frequency_cm-1": null, "zero_point_energy_meV_per_atom": null, "vibrational_entropy_J_per_K_mol_atoms": null, "isochoric_heat_capacity_J_per_K_mol_atoms": null}, "measured": ["Measured: highest zone-centre phonon 570 cm⁻¹ (monoclinic distorted perovskite, Raman scattering)."], "ground_state": {"method": "r²SCAN", "program": "our DFT code", "energy_above_hull_meV_per_atom": 0, "magnetic_order": "none"}, "notes_on_the_results": {"notes": ["For the interpolation, each force constant, apart from the dipoles' part, which is summed by Ewald's method, is shared among its pair's periodic images, with weights that fall as the seventh power of their distance, and the shares are then adjusted to meet Born and Huang's conditions of rotational invariance and zero stress. That leaves the modes at the superlattice's own wavevectors as they were calculated.", "There are imaginary modes at 1 of the 6 wavevectors that were calculated. The lowest calculated mode is 16i cm⁻¹ at the zone-boundary point q = (1, 0, 0). It has 57% of its kinetic energy on Ba and 43% on O. O moves furthest. So the crystal would probably distort at 0 K, unless zero-point motion prevents it. Heat can make such a structure stable, which harmonic phonons can't show.", "The sums over the modes don't count as values, since they need every mode to be real. With every imaginary mode taken as a real one of the same size, the sums over the zone give a mean frequency of 224 cm⁻¹, a zero-point energy of 41.6 meV per atom, and at 298 K an entropy of 30.7 and a heat capacity of 22.0 J/(K·mol of atoms).", "The dispersion's lines are in the reciprocal axes of the conventional cell, and run from Γ up to the wave that doubles the primitive cell. A point with * is interpolated, which is least sure for the lowest branches, and can make a real mode imaginary, or an imaginary one real. At ζ = 0 the longitudinal modes have their shift for that direction.", "The remaining notes are on the crystal's structure and ground state.", "The crystal's relaxation began in space group P-1 with 10 atoms in the primitive cell, and ended within 0.03 Å of the higher symmetry of space group C2/m.", "In r²SCAN, a gap as narrow as this crystal's is often half the real one, or less."]}, "run_times": {"this_property": ["Our DFT code, r²SCAN single point, 85 runs: from 11 s (10 atoms, 384 k-points) to 37 s (20 atoms, 192 k-points) on 16 vCPUs (AMD EPYC), summing to 36 min.", "Our DFT code, r²SCAN DFPT permittivity and Born charges with their ground state (10 atoms, 5×5×5 k-mesh, 7×7×7 k-mesh for the density and further k-points of its own for the field's response): 91 s on 16 vCPUs (AMD EPYC).", "phonopy, phonon spectrum and thermal properties from given force constants (10 atoms): 5 s on 4 vCPUs (AMD EPYC).", "phonopy, phonon spectrum and thermal properties from given force constants (10 atoms): 36 s on 1 vCPU (Intel Xeon).", "phonopy, phonon density of states from given force constants (10 atoms): 15 s on 1 vCPU (Intel Xeon).", "phonopy, phonon dispersion from given force constants (10 atoms): 1 s on 1 vCPU (Intel Xeon).", "Together these used 10 vCPU-hours."]}}